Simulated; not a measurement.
{"material": "amorphous Zn₀.₆Dy₀.₄O₀.₈₇N₀.₂₂ on Ge", "family": "amorphous insulators on silicon, germanium and other cubic channels", "design": {"channel": "Ge", "host": "Zn", "guest": "Dy", "share": 0.4, "nitrogen": 0.2}, "what": "one periodic stack of amorphous Zn₀.₆Dy₀.₄O₀.₈₇N₀.₂₂ and Ge(001), with two interfaces", "formula": "Dy28Zn42Ge88N18O73", "method": "A stack is periodic, with two abrupt interfaces on Ge(001), and has no native oxide, interlayer, hydrogen or fixed charge. The insulator has just enough extra anions to take the electrons of the faces' cut bonds. The insulator was melted and quenched between the faces by the learned potential PET-MAD, with every mass set to 25 u, under restraints that keep the channel whole, its back bonds free of anions, the anions apart and the film unpolarised. Then r²SCAN relaxed it for up to about eight steps at one k-point, with the channel's inner planes held, and lined up the two sides by the potentials at their atoms. The insulator's edges are medians over 6 cells of the glass alone, which PET-MAD quenched and r²SCAN relaxed. They are from PBE0 with 1/ε∞ of exact exchange, in one snapshot of PET-MAD's zero-point and 300 K vibrations. The channel's edges are HSE06's at r²SCAN's lattice, with the valence edge raised as spin–orbit coupling raises r²SCAN's. The code is our DFT code, but for the channel's lattice and spin–orbit shift and the glass's ε∞, which are VASP's.", "check_against_measurements": {"summary": "This method failed its check, against internal photoemission from one group on 12 channels and photoemission from seven groups on silicon. Between channels, a change in the insulator's conduction edge over the channel's valence edge was 0.68 eV off (root mean square), where 0.5 was allowed and predicting no change gives 0.70. A change of insulator was 0.69 eV off for electrons, against 0.64, and 0.87 for holes, against 0.92. Without silica, both were about twice as far off as predicting no change. Against internal photoemission, the conduction edges of insulators other than silica lay 0.5 eV too low on silicon, on average, and 0.5 eV too high on germanium. Barriers for holes were 0.7 eV too high on average, and Al₂O₃'s and HfO₂'s on silicon 0.9 to 2.3 eV too high. Nine of the alloy channels weren't compared, SiGe among them. The channel's gap, which the barrier for electrons subtracts, is unchecked, as are the density, the permittivity and the bonds.", "properties": {}}, "known_limit": "Where our DFT code holds a lanthanide's 4f shell in the core, it uses pslibrary's PAW files with an added f projector. That projector was set by agreement with VASP, so a repeat in VASP isn't wholly independent.", "caveats": ["The potential feels no long-range field, and it sets where the ions near the interface end up, and so the interface's dipole. Melting eight pairs again in r²SCAN moved their mean barriers by up to 0.7 eV, and the standard errors leave that out.", "A stack has a gap if r²SCAN gives it over 0.3 eV at its one k-point. The others are averaged in, and the mean is unsound if they are the majority.", "The learned potential treated Dy as Y. DFT has Dy with its 4f shell in the core, so the edges leave out any 4f levels.", "By our own rule, a cell is partly crystallised if its cations' strongest Bragg peak is over half a perfect crystal's. Glassy ones have 0.15 to 0.4 of it, and some lie between.", "The hybrid's gaps of these glasses can miss those of real films by about 2 eV either way. Silica's is 9.9 eV against a measured 8.9 (Afanas'ev and Stesmans, 2000)."], "this_stack": {"electron_barrier_ev": 0.981, "hole_barrier_ev": 1.536, "r2scan_gap_at_one_k_point_ev": 0.84}, "mean_of_all_stacks": {"electron_barrier_ev": 0.892, "hole_barrier_ev": 1.624, "percent_with_a_gap": 80.0}, "partly_crystallised": false, "strongest_bragg_peak_of_the_cations": 0.15, "mean_atom_of_the_channel_faces": {"bonds_to_insulator_anions": 2.0, "bonds_to_insulator_cations": 0.312, "bonds_along_the_face": 0.0, "share_with_under_four_bonds": 0.0}, "largest_force_left_ev_angstrom": 0.272, "quench_ps": 14.7, "structure_from_learned_potential": {"lattice_angstrom": [[11.361, 0.0, 0.0], [0.0, 11.361, 0.0], [0.0, 0.0, 33.685]], "sites_fractional": [["Ge", 0.96, 0.9854, 0.4256], ["Ge", 0.2603, 0.2749, 0.4281], ["Ge", 0.9973, 0.5218, 0.425], ["Ge", 0.2249, 0.7115, 0.4307], ["Ge", 0.4993, 0.0145, 0.4213], ["Ge", 0.7271, 0.2254, 0.4187], ["Ge", 0.4939, 0.4809, 0.4245], ["Ge", 0.7515, 0.7856, 0.4224], ["Ge", 0.1159, 0.3791, 0.3837], ["Ge", 0.3618, 0.1307, 0.3818], ["Ge", 0.118, 0.8698, 0.3884], ["Ge", 0.3711, 0.6213, 0.3841], ["Ge", 0.6252, 0.3744, 0.3792], ["Ge", 0.8724, 0.1214, 0.3779], ["Ge", 0.6108, 0.8779, 0.3782], ["Ge", 0.8666, 0.6395, 0.3821], ["Ge", 0.0003, 0.251, 0.3389], ["Ge", 0.2424, 0.9954, 0.3413], ["Ge", 0.0014, 0.7521, 0.3395], ["Ge", 0.2472, 0.4974, 0.3396], ["Ge", 0.4951, 0.2488, 0.3382], ["Ge", 0.7454, 0.9969, 0.3368], ["Ge", 0.4927, 0.7445, 0.3387], ["Ge", 0.7519, 0.5035, 0.3392], ["Ge", 0.125, 0.125, 0.2951], ["Ge", 0.375, 0.375, 0.2951], ["Ge", 0.125, 0.625, 0.2951], ["Ge", 0.375, 0.875, 0.2951], ["Ge", 0.625, 0.125, 0.2951], ["Ge", 0.875, 0.375, 0.2951], ["Ge", 0.625, 0.625, 0.2951], ["Ge", 0.875, 0.875, 0.2951], ["Ge", 0.0, 0.0, 0.2529], ["Ge", 0.25, 0.25, 0.2529], ["Ge", 0.0, 0.5, 0.2529], ["Ge", 0.25, 0.75, 0.2529], ["Ge", 0.5, 0.0, 0.2529], ["Ge", 0.75, 0.25, 0.2529], ["Ge", 0.5, 0.5, 0.2529], ["Ge", 0.75, 0.75, 0.2529], ["Ge", 0.125, 0.375, 0.2108], ["Ge", 0.375, 0.125, 0.2108], ["Ge", 0.125, 0.875, 0.2108], ["Ge", 0.375, 0.625, 0.2108], ["Ge", 0.625, 0.375, 0.2108], ["Ge", 0.875, 0.125, 0.2108], ["Ge", 0.625, 0.875, 0.2108], ["Ge", 0.875, 0.625, 0.2108], ["Ge", 0.0, 0.25, 0.1686], ["Ge", 0.25, 0.0, 0.1686], ["Ge", 0.0, 0.75, 0.1686], ["Ge", 0.25, 0.5, 0.1686], ["Ge", 0.5, 0.25, 0.1686], ["Ge", 0.75, 0.0, 0.1686], ["Ge", 0.5, 0.75, 0.1686], ["Ge", 0.75, 0.5, 0.1686], ["Ge", 0.125, 0.125, 0.1265], ["Ge", 0.375, 0.375, 0.1265], ["Ge", 0.125, 0.625, 0.1265], ["Ge", 0.375, 0.875, 0.1265], ["Ge", 0.625, 0.125, 0.1265], ["Ge", 0.875, 0.375, 0.1265], ["Ge", 0.625, 0.625, 0.1265], ["Ge", 0.875, 0.875, 0.1265], ["Ge", 0.0043, 0.9947, 0.0858], ["Ge", 0.2551, 0.2525, 0.0804], ["Ge", 0.9964, 0.5055, 0.0835], ["Ge", 0.2498, 0.7518, 0.0834], ["Ge", 0.502, 0.9968, 0.0806], ["Ge", 0.7501, 0.2533, 0.0848], ["Ge", 0.5039, 0.4952, 0.0831], ["Ge", 0.7488, 0.755, 0.0822], ["Ge", 0.1254, 0.3904, 0.041], ["Ge", 0.3898, 0.1269, 0.0351], ["Ge", 0.1228, 0.8745, 0.0401], ["Ge", 0.3746, 0.6213, 0.0436], ["Ge", 0.6341, 0.375, 0.0385], ["Ge", 0.8774, 0.122, 0.0482], ["Ge", 0.6249, 0.8701, 0.0354], ["Ge", 0.8732, 0.6306, 0.0392], ["Ge", 0.0058, 0.2447, 0.0067], ["Ge", 0.2268, 0.0243, 0.9976], ["Ge", 0.0172, 0.7285, 0.993], ["Ge", 0.2442, 0.5196, 0.9958], ["Ge", 0.5498, 0.2258, 0.9917], ["Ge", 0.7517, 0.0187, 0.0006], ["Ge", 0.5042, 0.7205, 0.9963], ["Ge", 0.732, 0.5312, 0.9947], ["O", 0.2926, 0.4901, 0.5252], ["O", 0.1557, 0.5079, 0.7292], ["O", 0.0523, 0.5417, 0.5543], ["Zn", 0.6545, 0.5404, 0.5875], ["O", 0.7089, 0.7278, 0.4688], ["O", 0.3923, 0.8867, 0.8773], ["O", 0.9574, 0.0711, 0.5665], ["Dy", 0.9436, 0.6591, 0.6517], ["Zn", 0.6046, 0.837, 0.5685], ["Zn", 0.3371, 0.2876, 0.9358], ["O", 0.1246, 0.5662, 0.647], ["O", 0.279, 0.3784, 0.6362], ["O", 0.842, 0.2201, 0.8122], ["Zn", 0.5922, 0.0347, 0.7424], ["Zn", 0.6524, 0.1911, 0.6728], ["Dy", 0.7814, 0.6843, 0.9094], ["O", 0.7808, 0.289, 0.8964], ["O", 0.2099, 0.6454, 0.8843], ["Dy", 0.3326, 0.4905, 0.8848], ["Zn", 0.0746, 0.9461, 0.5074], ["O", 0.3805, 0.8569, 0.7867], ["Dy", 0.1157, 0.1305, 0.7482], ["Zn", 0.5038, 0.7436, 0.7693], ["Dy", 0.8195, 0.4098, 0.7361], ["Zn", 0.1809, 0.8542, 0.6775], ["Zn", 0.818, 0.8485, 0.5002], ["O", 0.2056, 0.1973, 0.687], ["Zn", 0.1299, 0.3353, 0.869], ["Zn", 0.8129, 0.1192, 0.8596], ["O", 0.7348, 0.5832, 0.5362], ["N", 0.2226, 0.969, 0.5324], ["Zn", 0.6355, 0.8541, 0.6632], ["N", 0.5067, 0.301, 0.9449], ["O", 0.3905, 0.5216, 0.7029], ["Dy", 0.014, 0.6378, 0.7482], ["O", 0.2124, 0.4502, 0.8318], ["O", 0.3958, 0.1297, 0.596], ["Zn", 0.4391, 0.4279, 0.6511], ["Zn", 0.417, 0.2152, 0.7209], ["Zn", 0.5534, 0.1112, 0.494], ["O", 0.1475, 0.8762, 0.8685], ["Zn", 0.8013, 0.1029, 0.7751], ["Dy", 0.8233, 0.3649, 0.6185], ["Zn", 0.3898, 0.9655, 0.6203], ["O", 0.9926, 0.4287, 0.8757], ["Zn", 0.4984, 0.7678, 0.9083], ["Zn", 0.9748, 0.8632, 0.8904], ["O", 0.6483, 0.1087, 0.8742], ["Zn", 0.0261, 0.2227, 0.5801], ["Zn", 0.3322, 0.9105, 0.4945], ["O", 0.9998, 0.3061, 0.6293], ["Zn", 0.3317, 0.2149, 0.6418], ["N", 0.2274, 0.2286, 0.8966], ["Dy", 0.9278, 0.9141, 0.7115], ["O", 0.6843, 0.4204, 0.7941], ["Zn", 0.814, 0.6701, 0.8154], ["O", 0.6515, 0.7152, 0.8026], ["O", 0.2933, 0.7481, 0.4766], ["N", 0.2232, 0.9468, 0.6317], ["Zn", 0.9078, 0.3929, 0.9272], ["O", 0.7359, 0.0987, 0.7175], ["O", 0.984, 0.8071, 0.5168], ["Zn", 0.1132, 0.1741, 0.9358], ["Zn", 0.4277, 0.8887, 0.7115], ["N", 0.3208, 0.4634, 0.9524], ["Zn", 0.4439, 0.2599, 0.8207], ["O", 0.7751, 0.2622, 0.467], ["Zn", 0.2464, 0.6054, 0.6874], ["O", 0.4992, 0.7204, 0.5399], ["Zn", 0.0107, 0.9572, 0.9572], ["Dy", 0.2102, 0.5026, 0.5905], ["Dy", 0.5857, 0.1958, 0.5782], ["O", 0.9635, 0.0493, 0.6628], ["N", 0.6016, 0.608, 0.9701], ["Zn", 0.3411, 0.6557, 0.5245], ["O", 0.9548, 0.0352, 0.7633], ["O", 0.9381, 0.4687, 0.4705], ["O", 0.8529, 0.0046, 0.9589], ["O", 0.8291, 0.5565, 0.6111], ["O", 0.1864, 0.0512, 0.8052], ["N", 0.428, 0.049, 0.7301], ["O", 0.9166, 0.7247, 0.8597], ["Dy", 0.5744, 0.9585, 0.8498], ["O", 0.3054, 0.7646, 0.705], ["Dy", 0.2863, 0.1605, 0.5373], ["O", 0.4187, 0.6118, 0.7927], ["O", 0.915, 0.5348, 0.7021], ["O", 0.1246, 0.5963, 0.4465], ["O", 0.651, 0.8159, 0.8924], ["O", 0.1668, 0.2944, 0.5592], ["O", 0.6845, 0.3618, 0.57], ["Dy", 0.0296, 0.9099, 0.8103], ["O", 0.9814, 0.7908, 0.6029], ["O", 0.4855, 0.3807, 0.8589], ["O", 0.2111, 0.2589, 0.4777], ["Dy", 0.3127, 0.7487, 0.8366], ["N", 0.9661, 0.2533, 0.9541], ["O", 0.4914, 0.2609, 0.6682], ["O", 0.991, 0.2771, 0.7246], ["N", 0.8351, 0.9054, 0.4454], ["N", 0.9919, 0.7839, 0.9423], ["O", 0.7393, 0.5556, 0.8653], ["O", 0.382, 0.3757, 0.441], ["O", 0.6486, 0.4834, 0.7184], ["Zn", 0.7135, 0.8295, 0.7624], ["O", 0.675, 0.9822, 0.7907], ["Dy", 0.5512, 0.614, 0.6903], ["Zn", 0.1334, 0.0703, 0.6559], ["O", 0.2822, 0.6893, 0.5815], ["Zn", 0.2252, 0.8134, 0.7556], ["Dy", 0.8238, 0.3897, 0.8397], ["Zn", 0.4131, 0.3933, 0.502], ["Dy", 0.7739, 0.4121, 0.5089], ["Dy", 0.1069, 0.3783, 0.6794], ["O", 0.9196, 0.3084, 0.5351], ["Zn", 0.4967, 0.4731, 0.9592], ["Dy", 0.0955, 0.4091, 0.51], ["O", 0.4616, 0.2415, 0.5222], ["Zn", 0.3575, 0.0309, 0.7831], ["O", 0.7656, 0.8535, 0.5557], ["N", 0.1396, 0.722, 0.7957], ["O", 0.4227, 0.0952, 0.8332], ["Zn", 0.8921, 0.1847, 0.6877], ["O", 0.6091, 0.1299, 0.4344], ["O", 0.8841, 0.7947, 0.7662], ["Dy", 0.2624, 0.0393, 0.8695], ["Zn", 0.5577, 0.3977, 0.755], ["N", 0.4156, 0.3184, 0.7667], ["N", 0.6714, 0.1358, 0.9756], ["Zn", 0.6018, 0.2569, 0.8985], ["Dy", 0.063, 0.5949, 0.8448], ["O", 0.8218, 0.5227, 0.9504], ["O", 0.1455, 0.1644, 0.9982], ["O", 0.9231, 0.9913, 0.858], ["O", 0.7184, 0.13, 0.6212], ["O", 0.0013, 0.0584, 0.4711], ["Dy", 0.907, 0.672, 0.5554], ["O", 0.0387, 0.7622, 0.6966], ["O", 0.406, 0.769, 0.9569], ["Dy", 0.1592, 0.84, 0.5805], ["O", 0.4487, 0.6352, 0.8738], ["Dy", 0.2148, 0.7853, 0.9297], ["O", 0.7787, 0.3119, 0.6786], ["Dy", 0.5762, 0.5486, 0.8319], ["Zn", 0.4485, 0.697, 0.6035], ["Zn", 0.6031, 0.646, 0.5028], ["O", 0.1404, 0.9517, 0.7265], ["Dy", 0.862, 0.1337, 0.5126], ["O", 0.8046, 0.8443, 0.6619], ["Dy", 0.2992, 0.4807, 0.7703], ["N", 0.5222, 0.8578, 0.6191], ["N", 0.1793, 0.9915, 0.9453], ["Zn", 0.8088, 0.1798, 0.9431], ["N", 0.4598, 0.9865, 0.4714], ["O", 0.6802, 0.1062, 0.5314], ["Dy", 0.8496, 0.9667, 0.6089], ["N", 0.5285, 0.5576, 0.6253], ["N", 0.5851, 0.8023, 0.7189], ["O", 0.9186, 0.533, 0.7957], ["O", 0.5488, 0.4963, 0.4753], ["O", 0.1528, 0.6455, 0.9782]]}, "structure_after_r2scan": {"lattice_angstrom": [[11.361, 0.0, 0.0], [0.0, 11.361, 0.0], [0.0, 0.0, 33.685]], "sites_fractional": [["Ge", 0.9653, 0.9797, 0.4245], ["Ge", 0.2631, 0.2756, 0.424], ["Ge", 0.0016, 0.5206, 0.4246], ["Ge", 0.2298, 0.7078, 0.428], ["Ge", 0.4916, 0.0196, 0.422], ["Ge", 0.73, 0.217, 0.4167], ["Ge", 0.496, 0.4758, 0.4231], ["Ge", 0.753, 0.7836, 0.4215], ["Ge", 0.1156, 0.3796, 0.3825], ["Ge", 0.3636, 0.1317, 0.3794], ["Ge", 0.1221, 0.8677, 0.3877], ["Ge", 0.3753, 0.6184, 0.3827], ["Ge", 0.6297, 0.3713, 0.3789], ["Ge", 0.8765, 0.1157, 0.3771], ["Ge", 0.6072, 0.8785, 0.3804], ["Ge", 0.8683, 0.638, 0.3821], ["Ge", 0.9999, 0.2499, 0.3379], ["Ge", 0.2431, 0.9951, 0.3398], ["Ge", 0.0024, 0.751, 0.3389], ["Ge", 0.248, 0.497, 0.3385], ["Ge", 0.4976, 0.2498, 0.3371], ["Ge", 0.7434, 0.9944, 0.337], ["Ge", 0.4946, 0.7462, 0.338], ["Ge", 0.7529, 0.5032, 0.3384], ["Ge", 0.125, 0.125, 0.2951], ["Ge", 0.375, 0.375, 0.2951], ["Ge", 0.125, 0.625, 0.2951], ["Ge", 0.375, 0.875, 0.2951], ["Ge", 0.625, 0.125, 0.2951], ["Ge", 0.875, 0.375, 0.2951], ["Ge", 0.625, 0.625, 0.2951], ["Ge", 0.875, 0.875, 0.2951], ["Ge", 0.0, 0.0, 0.2529], ["Ge", 0.25, 0.25, 0.2529], ["Ge", 0.0, 0.5, 0.2529], ["Ge", 0.25, 0.75, 0.2529], ["Ge", 0.5, 0.0, 0.2529], ["Ge", 0.75, 0.25, 0.2529], ["Ge", 0.5, 0.5, 0.2529], ["Ge", 0.75, 0.75, 0.2529], ["Ge", 0.125, 0.375, 0.2108], ["Ge", 0.375, 0.125, 0.2108], ["Ge", 0.125, 0.875, 0.2108], ["Ge", 0.375, 0.625, 0.2108], ["Ge", 0.625, 0.375, 0.2108], ["Ge", 0.875, 0.125, 0.2108], ["Ge", 0.625, 0.875, 0.2108], ["Ge", 0.875, 0.625, 0.2108], ["Ge", 0.0, 0.25, 0.1686], ["Ge", 0.25, 0.0, 0.1686], ["Ge", 0.0, 0.75, 0.1686], ["Ge", 0.25, 0.5, 0.1686], ["Ge", 0.5, 0.25, 0.1686], ["Ge", 0.75, 0.0, 0.1686], ["Ge", 0.5, 0.75, 0.1686], ["Ge", 0.75, 0.5, 0.1686], ["Ge", 0.125, 0.125, 0.1265], ["Ge", 0.375, 0.375, 0.1265], ["Ge", 0.125, 0.625, 0.1265], ["Ge", 0.375, 0.875, 0.1265], ["Ge", 0.625, 0.125, 0.1265], ["Ge", 0.875, 0.375, 0.1265], ["Ge", 0.625, 0.625, 0.1265], ["Ge", 0.875, 0.875, 0.1265], ["Ge", 0.0043, 0.9945, 0.0859], ["Ge", 0.2557, 0.2507, 0.0802], ["Ge", 0.9982, 0.5032, 0.0836], ["Ge", 0.2508, 0.7491, 0.0839], ["Ge", 0.5021, 0.9965, 0.0807], ["Ge", 0.7504, 0.2523, 0.085], ["Ge", 0.5053, 0.4941, 0.0831], ["Ge", 0.7503, 0.753, 0.0822], ["Ge", 0.1249, 0.386, 0.0405], ["Ge", 0.3901, 0.126, 0.0343], ["Ge", 0.1221, 0.8703, 0.0407], ["Ge", 0.3738, 0.6174, 0.0436], ["Ge", 0.6332, 0.3716, 0.0378], ["Ge", 0.8772, 0.1214, 0.048], ["Ge", 0.6242, 0.8671, 0.0357], ["Ge", 0.8741, 0.6266, 0.0391], ["Ge", 0.006, 0.2397, 0.0056], ["Ge", 0.224, 0.0196, 0.9986], ["Ge", 0.0192, 0.7235, 0.993], ["Ge", 0.2462, 0.5132, 0.9957], ["Ge", 0.5509, 0.2231, 0.9902], ["Ge", 0.7515, 0.0162, 0.002], ["Ge", 0.5042, 0.715, 0.9965], ["Ge", 0.7332, 0.5268, 0.9942], ["O", 0.2879, 0.4783, 0.5235], ["O", 0.1579, 0.4925, 0.7294], ["O", 0.0398, 0.5004, 0.5597], ["Zn", 0.6632, 0.5156, 0.5884], ["O", 0.7129, 0.723, 0.4682], ["O", 0.4002, 0.8801, 0.8767], ["O", 0.9627, 0.0512, 0.5642], ["Dy", 0.9475, 0.6511, 0.6515], ["Zn", 0.6137, 0.8185, 0.5667], ["Zn", 0.3391, 0.2798, 0.9347], ["O", 0.1286, 0.5478, 0.6458], ["O", 0.2841, 0.3562, 0.631], ["O", 0.8676, 0.2084, 0.8121], ["Zn", 0.5847, 0.065, 0.7456], ["Zn", 0.6644, 0.1911, 0.6679], ["Dy", 0.7874, 0.6761, 0.9063], ["O", 0.7844, 0.2816, 0.8936], ["O", 0.2198, 0.6347, 0.8852], ["Dy", 0.3424, 0.4807, 0.8832], ["Zn", 0.0824, 0.926, 0.5049], ["O", 0.3908, 0.8389, 0.7866], ["Dy", 0.1075, 0.1265, 0.7487], ["Zn", 0.5151, 0.7294, 0.7674], ["Dy", 0.8143, 0.3734, 0.7206], ["Zn", 0.1968, 0.8429, 0.6773], ["Zn", 0.8272, 0.8358, 0.4981], ["O", 0.2204, 0.197, 0.6947], ["Zn", 0.1354, 0.3268, 0.8688], ["Zn", 0.8223, 0.1124, 0.8585], ["O", 0.7404, 0.5689, 0.5348], ["N", 0.2277, 0.9524, 0.5315], ["Zn", 0.6462, 0.8299, 0.6606], ["N", 0.5103, 0.2953, 0.9425], ["O", 0.3837, 0.4998, 0.6992], ["Dy", 0.0139, 0.6195, 0.748], ["O", 0.2208, 0.4417, 0.8313], ["O", 0.4145, 0.1028, 0.5863], ["Zn", 0.4452, 0.4069, 0.6482], ["Zn", 0.3931, 0.198, 0.7135], ["Zn", 0.5683, 0.1145, 0.4929], ["O", 0.1586, 0.862, 0.8684], ["Zn", 0.8063, 0.1053, 0.7728], ["Dy", 0.8805, 0.3723, 0.5984], ["Zn", 0.4065, 0.9477, 0.6165], ["O", 0.9988, 0.4215, 0.8755], ["Zn", 0.5043, 0.7588, 0.9068], ["Zn", 0.9865, 0.8564, 0.8904], ["O", 0.6543, 0.1004, 0.8702], ["Zn", 0.0644, 0.1736, 0.5806], ["Zn", 0.3408, 0.8938, 0.4933], ["O", 0.0312, 0.2764, 0.6261], ["Zn", 0.351, 0.2046, 0.6248], ["N", 0.2301, 0.2153, 0.896], ["Dy", 0.9465, 0.9028, 0.708], ["O", 0.6941, 0.4069, 0.7896], ["Zn", 0.8214, 0.6648, 0.8135], ["O", 0.659, 0.7104, 0.8013], ["O", 0.3039, 0.7371, 0.4738], ["N", 0.241, 0.9399, 0.6318], ["Zn", 0.9051, 0.3838, 0.925], ["O", 0.7056, 0.177, 0.7274], ["O", 0.9903, 0.7884, 0.5135], ["Zn", 0.113, 0.1614, 0.9346], ["Zn", 0.4514, 0.8785, 0.7099], ["N", 0.3222, 0.4561, 0.9522], ["Zn", 0.4474, 0.2441, 0.8177], ["O", 0.7818, 0.2482, 0.4651], ["Zn", 0.2447, 0.5947, 0.6866], ["O", 0.5003, 0.707, 0.5375], ["Zn", 0.0093, 0.9467, 0.9582], ["Dy", 0.2135, 0.4901, 0.5887], ["Dy", 0.603, 0.1819, 0.5781], ["O", 0.9727, 0.0297, 0.6561], ["N", 0.6006, 0.6019, 0.9716], ["Zn", 0.3406, 0.6442, 0.5222], ["O", 0.9521, 0.0195, 0.761], ["O", 0.9462, 0.4619, 0.4703], ["O", 0.8527, 0.9958, 0.9611], ["O", 0.8359, 0.5546, 0.6089], ["O", 0.1856, 0.0329, 0.803], ["N", 0.4288, 0.035, 0.7281], ["O", 0.9247, 0.7216, 0.8584], ["Dy", 0.5813, 0.9482, 0.8463], ["O", 0.3173, 0.7497, 0.7046], ["Dy", 0.3079, 0.1375, 0.5252], ["O", 0.4309, 0.592, 0.7872], ["O", 0.9114, 0.5265, 0.7014], ["O", 0.1277, 0.5976, 0.4447], ["O", 0.6565, 0.8066, 0.8902], ["O", 0.1817, 0.2602, 0.5535], ["O", 0.7071, 0.3472, 0.568], ["Dy", 0.0295, 0.8957, 0.809], ["O", 0.9905, 0.7753, 0.6009], ["O", 0.4938, 0.3664, 0.8557], ["O", 0.2164, 0.248, 0.4733], ["Dy", 0.3186, 0.7427, 0.8386], ["N", 0.9663, 0.2449, 0.9529], ["O", 0.4937, 0.2406, 0.6599], ["O", 0.9902, 0.2614, 0.716], ["N", 0.8378, 0.9035, 0.4444], ["N", 0.9914, 0.7721, 0.9419], ["O", 0.7459, 0.5474, 0.8618], ["O", 0.3827, 0.3742, 0.4397], ["O", 0.639, 0.4428, 0.7097], ["Zn", 0.7197, 0.8238, 0.7585], ["O", 0.6801, 0.9797, 0.7853], ["Dy", 0.5477, 0.5894, 0.6889], ["Zn", 0.1631, 0.0607, 0.6628], ["O", 0.2825, 0.6754, 0.5796], ["Zn", 0.2515, 0.7624, 0.7564], ["Dy", 0.8358, 0.3826, 0.8351], ["Zn", 0.4178, 0.388, 0.5009], ["Dy", 0.7766, 0.4022, 0.5043], ["Dy", 0.1257, 0.363, 0.6782], ["O", 0.9233, 0.2976, 0.5327], ["Zn", 0.4983, 0.4663, 0.9587], ["Dy", 0.0993, 0.3833, 0.5091], ["O", 0.4802, 0.2443, 0.522], ["Zn", 0.3538, 0.0119, 0.7797], ["O", 0.7751, 0.8321, 0.5545], ["N", 0.1442, 0.7123, 0.7955], ["O", 0.4253, 0.0789, 0.83], ["Zn", 0.9245, 0.1864, 0.6657], ["O", 0.6097, 0.1268, 0.4341], ["O", 0.8906, 0.7827, 0.7642], ["Dy", 0.2663, 0.03, 0.8668], ["Zn", 0.5727, 0.3522, 0.7528], ["N", 0.4176, 0.2954, 0.7632], ["N", 0.672, 0.1306, 0.9756], ["Zn", 0.6054, 0.252, 0.8946], ["Dy", 0.0697, 0.5868, 0.8455], ["O", 0.8186, 0.5149, 0.9491], ["O", 0.145, 0.1594, 0.9986], ["O", 0.9365, 0.9853, 0.8583], ["O", 0.71, 0.0836, 0.6227], ["O", 0.0115, 0.0472, 0.4703], ["Dy", 0.9104, 0.661, 0.5539], ["O", 0.0567, 0.7474, 0.6964], ["O", 0.4105, 0.7606, 0.9557], ["Dy", 0.1684, 0.8341, 0.5815], ["O", 0.4576, 0.6249, 0.8701], ["Dy", 0.219, 0.7764, 0.9303], ["O", 0.8009, 0.3024, 0.6577], ["Dy", 0.5845, 0.5334, 0.827], ["Zn", 0.4544, 0.6771, 0.5998], ["Zn", 0.6104, 0.635, 0.5018], ["O", 0.1349, 0.9679, 0.7156], ["Dy", 0.8718, 0.1213, 0.5107], ["O", 0.8181, 0.8245, 0.6614], ["Dy", 0.3091, 0.4597, 0.7682], ["N", 0.5314, 0.8326, 0.617], ["N", 0.1781, 0.9814, 0.9466], ["Zn", 0.8081, 0.1721, 0.9418], ["N", 0.439, 0.0136, 0.4728], ["O", 0.6924, 0.0918, 0.5309], ["Dy", 0.853, 0.9476, 0.6073], ["N", 0.5305, 0.539, 0.6233], ["N", 0.5958, 0.779, 0.7161], ["O", 0.9321, 0.5293, 0.7992], ["O", 0.5544, 0.4874, 0.4734], ["O", 0.1562, 0.642, 0.9793]]}, "definitions": "The barrier for holes is the channel's valence edge less the insulator's, and that for electrons is the insulator's conduction edge less the channel's. By our own rule, the glass's valence edge passes over one filled level for every 20 anions, which in oxides usually puts it 0.2 to 0.7 eV under the highest, and with nitrogen can put it further. Its conduction edge passes over up to as many empty levels that are spread over fewer than ten atoms.", "run_times": ["r²SCAN and HSE06 on the channel's crystal in our DFT code (8 atoms): 44 s on 16 vCPUs (Intel Xeon).", "melt, quench and vibrations of the glass with PET-MAD, 6 runs (115 atoms): 954 to 3,146 s each on 4 vCPUs (AMD EPYC, Intel Xeon).", "r²SCAN relaxation of the glass in our DFT code, 6 runs (115 atoms): 404 to 1,862 s each on 16 vCPUs (Intel Xeon).", "levels of the glass in our DFT code, once with HSE06 and twice with dielectric-dependent PBE0, 6 runs (115 atoms): 347 to 795 s each on 16 vCPUs (AMD EPYC, Intel Xeon).", "melt and quench of the insulator on the channel with PET-MAD, 10 runs (249 atoms): 669 to 1,585 s each on 16 vCPUs (AMD EPYC, Intel Xeon).", "r²SCAN relaxation of the stack in our DFT code, 10 runs (249 atoms): 342 to 769 s each on 16 vCPUs (AMD EPYC, Intel Xeon)."]}